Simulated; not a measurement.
{"formula": "Ca3Ag2Ga9", "space_group": "Immm", "property": "plasma frequency and Fermi velocity", "method": {"name": "r²SCAN", "program": "The DFT code and BoltzTraP2 26.3.1", "known_error": "In our tests on 28 metals, its plasma frequencies missed the measured ones by 13% in the median and were mostly too high, most of all in the magnets Fe and FeSn, at 1.7 and 2.6 times the measured."}, "notes": ["BoltzTraP2 interpolated the bands from 2349 irreducible k-points. The sums over the Fermi surface are at 300 K, without spin–orbit coupling. The plasma frequency is Drude's, unscreened. All electrons are taken to have one mean free path λ, which isn't calculated. Correlations that make electrons heavier are left out."], "values": {"plasma_frequency_eV": 3.5, "rms_fermi_velocity_1e5_m_per_s": 7.33, "resistivity_times_mean_free_path_1e-16_ohm_m2": 31.0, "lowest_plasma_frequency_eV": 2.71, "highest_plasma_frequency_eV": 4.35, "resistivity_times_mean_free_path_along_best_axis_1e-16_ohm_m2": 20.8, "resistivity_times_mean_free_path_along_worst_axis_1e-16_ohm_m2": 48.5}, "structure": {"cell": {"a": 4.345, "b": 9.617, "c": 12.891}, "sites": [["Ca", "2a", 0, 0, 0], ["Ca", "4i", 0, 0, 0.2999], ["Ag", "4h", 0, 0.1853, 0.5], ["Ga", "2d", 0.5, 0, 0.5], ["Ga", "8l", 0, 0.2789, 0.1452], ["Ga", "8l", 0, 0.3678, 0.3413]], "relaxed_in": "r²SCAN", "starting_structure": "a calculated one from the Alexandria database"}, "ground_state": {"method": "r²SCAN", "program": "dft", "energy_above_hull_meV_per_atom": 1, "magnetic_order": "none"}, "notes_on_the_results": {"notes": ["The plasma frequency is 4.35 eV along a, 3.24 along c and 2.71 along b, with a root mean square of 3.50. On their own k-mesh, these sums have 0.17 states per eV and atom at the Fermi level.", "The resistivity times λ is 20.8 × 10⁻¹⁶ Ω m² along a, 35.4 along c and 48.5 along b, with a harmonic mean of 31.0."]}, "run_times": {"this_property": ["r²SCAN single point with band energies, 10 runs (14 atoms, 160 k-points): from 12 s (bands at 54 k-points) to 77 s (bands at 1,175 k-points) on 16 vCPUs (AMD EPYC), summing to 5.8 min.", "BoltzTraP2, band interpolation and Boltzmann transport, 5 runs (14 atoms, 6 bands): from 6 s (54 irreducible k-points) to 29 s (2,349 irreducible k-points) on 4 vCPUs (Intel Xeon), summing to 57 s.", "Together these used 97 vCPU-minutes."]}}